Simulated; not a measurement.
{"material": "amorphous C₈₀H₂₀ at 2.310 g/cm³", "family": "covalent amorphous films", "design": {"base": "C", "second": "H", "second_percent": 20, "third": null, "third_percent": 0, "fourth": null, "fourth_percent": 0, "packing": 76}, "nominal_atomic_percent": {"C": 80.0, "H": 20.0}, "method": "One cell of this glass, which learned potentials quenched from the melt and DFT then relaxed. One cell's values scatter about the glass's. Springs hindered gas molecules from forming while it was hot, and where there is Si they also hinder any O from bonding to C or H. The density is an input. So fast a quench leaves far more dangling bonds than a real film has, and the composition may really crystallise or unmix. VASP then calculated the cells in r²SCAN+rVV10 at one k-point, without spin. A cell counts as relaxed if no force is over 0.15 eV/Å. A learned potential proposes how the ions follow a strain or a field, and directions in which it slides are pinned. That can leave one cell's modulus a fifth too high. The moduli are Voigt's averages, an upper bound. Neighbours are counted within 0.4 Å of the sum of their covalent radii but not across four-membered rings, and their means are over the atoms other than hydrogen. The mean bond length averages each kind of bond's median, and leaves out bonds to hydrogen. The formation energy is from the elements' crystals and molecules, whose runs had their own cutoff and k-meshes, with no correction. The electrons' responses are plain r²SCAN's. The spectrum is of independent electrons on a finer mesh, with the empty bands raised by HSE06's shift. The index is at 633 nm, from ε∞ in a finite field, with that spectrum's dispersion. A defect's absorption can pull a cell's index below √ε∞.", "check_against_measurements": {"summary": "Against measurements on deposited films, at their measured densities, this method's mean error, and its root-mean-square error in a change, were: Young's modulus 15% high and 31% (9 cases, and 4 with no value); index 31% high and 76% (10 cases, and 7 with no value); dielectric constant κ 4% low and 23% (13 cases, and 1 with no value). Over amorphous materials of all sorts, they were 1% high and 2% for 50 bond lengths, and 1% high and 13% for 53 coordination numbers. The index did no better than predicting no change. No formation energy or thermal conductivity was compared.", "properties": {"Young's modulus": {"bar": "missed, with an error in a change of 31%, against a bar of 22% and 143% for predicting no change", "least_change_taken_as_resolved": "37%"}, "dielectric constant κ": {"bar": "missed, with an error in a change of 23%, against a bar of 15% and 40% for predicting no change", "least_change_taken_as_resolved": "27%"}, "mean bond length": {"bar": "missed, with an error in a change of 2.7% among films, against a bar of 2% and 22% for predicting no change", "least_change_taken_as_resolved": "4%"}, "mean coordination number": {"bar": "missed, with an error in a change of 13% (15% among films), against a bar of 10% and 69% for predicting no change", "least_change_taken_as_resolved": "17%"}}, "failed": {"refractive index": "an error in a change of 76%, against a bar of 3.5% and 18% for predicting no change"}}, "atoms_in_the_cell": {"C": 94, "H": 24}, "density_g_per_cm3": 2.31, "youngs_modulus_gpa": 309.591, "mean_coordination": 3.447, "mean_bond_length_angstrom": 1.492, "formation_energy_ev_per_atom": 0.366, "pressure_gpa": 7.253, "bulk_modulus_gpa": 202.71, "shear_modulus_gpa": 124.288, "hse06_gap_between_levels_at_gamma_ev": 1.295, "failures": ["It gave no response to a field. The electrons didn't reach self-consistency."], "structure_from_the_learned_potential": {"cubic_cell_side_angstrom": 9.394, "positions_angstrom": {"C": [[1.649, 6.122, 8.933], [5.792, 6.797, 1.544], [6.156, 7.798, 5.624], [7.692, 4.964, 5.366], [1.425, 8.271, 5.028], [2.988, 2.737, 7.299], [8.245, 9.0, 7.119], [3.962, 4.201, 8.987], [8.123, 9.226, 8.599], [0.923, 6.374, 3.647], [6.699, 9.023, 6.511], [0.528, 8.979, 3.932], [8.919, 5.131, 5.011], [4.569, 5.153, 3.811], [8.782, 2.184, 9.125], [6.521, 1.697, 2.014], [8.104, 1.039, 0.006], [5.366, 1.177, 2.452], [2.328, 1.38, 9.374], [3.545, 1.226, 5.515], [1.337, 9.173, 6.212], [8.415, 3.951, 1.587], [3.812, 3.334, 2.572], [3.907, 2.558, 6.104], [9.331, 3.15, 0.693], [7.773, 6.835, 0.091], [4.769, 6.351, 8.421], [1.715, 2.015, 6.765], [8.146, 3.228, 2.885], [4.041, 9.087, 3.456], [6.917, 8.861, 1.123], [4.458, 0.841, 7.858], [4.425, 5.456, 0.021], [6.409, 5.141, 5.42], [4.999, 9.177, 2.499], [7.128, 4.757, 1.368], [2.221, 0.961, 6.105], [7.637, 8.229, 0.048], [3.134, 4.747, 4.363], [1.796, 8.323, 7.351], [1.577, 5.962, 7.562], [2.227, 2.279, 1.059], [1.378, 5.072, 0.365], [7.281, 0.819, 1.177], [5.87, 2.791, 4.108], [3.43, 2.781, 1.315], [8.727, 2.011, 3.342], [0.892, 0.262, 2.685], [6.958, 6.148, 0.962], [0.926, 4.862, 7.008], [6.028, 6.375, 6.283], [3.434, 4.094, 7.729], [1.754, 0.174, 0.222], [1.609, 7.598, 1.469], [3.489, 1.836, 8.495], [6.678, 3.042, 2.837], [1.277, 3.957, 2.548], [6.712, 1.679, 4.863], [8.041, 1.355, 4.333], [4.569, 5.865, 1.47], [5.838, 8.191, 1.768], [4.217, 2.805, 0.093], [0.326, 3.967, 7.888], [4.808, 1.314, 6.43], [8.874, 2.726, 7.745], [1.985, 7.064, 6.83], [4.097, 3.986, 5.54], [1.469, 6.462, 2.288], [5.385, 4.216, 4.766], [4.63, 2.083, 3.369], [0.888, 4.823, 5.543], [1.821, 8.488, 8.717], [4.769, 4.65, 2.407], [6.14, 0.934, 5.883], [4.071, 4.832, 6.747], [7.392, 3.071, 7.514], [1.539, 5.185, 1.727], [1.446, 9.015, 1.58], [0.645, 4.061, 9.212], [0.338, 7.573, 4.319], [9.05, 5.545, 3.587], [9.181, 4.329, 2.835], [0.479, 1.598, 2.668], [3.676, 1.043, 4.024], [6.156, 4.193, 2.124], [1.837, 7.344, 0.101], [4.821, 5.943, 7.08], [0.195, 1.915, 6.689], [8.815, 0.232, 4.843], [1.012, 2.635, 1.757], [2.357, 7.055, 5.411], [2.564, 3.685, 3.442], [9.294, 0.409, 6.315], [1.933, 5.737, 4.75]], "H": [[4.856, 6.196, 3.923], [6.705, 7.699, 4.685], [2.665, 1.216, 3.647], [2.305, 2.826, 4.053], [6.761, 2.247, 7.819], [7.123, 3.949, 8.105], [5.346, 0.795, 8.488], [6.825, 6.389, 7.033], [8.789, 7.343, 4.787], [8.097, 8.824, 4.902], [7.194, 3.283, 6.484], [6.131, 8.896, 7.422], [5.287, 2.634, 0.185], [4.039, 9.23, 7.812], [8.204, 6.146, 3.259], [5.211, 7.294, 8.712], [1.114, 3.803, 5.221], [3.684, 6.417, 1.776], [5.166, 8.133, 5.319], [3.518, 8.192, 3.733], [3.431, 7.228, 5.337], [8.506, 6.316, 8.881], [9.332, 2.446, 5.764], [8.537, 7.949, 6.993]]}}, "structure_relaxed_by_dft": {"cubic_cell_side_angstrom": 9.394, "positions_angstrom": {"C": [[1.656, 6.124, 8.922], [5.799, 6.796, 1.539], [6.143, 7.815, 5.626], [7.692, 4.964, 5.387], [1.422, 8.259, 5.028], [2.97, 2.743, 7.295], [8.247, 8.991, 7.128], [3.957, 4.222, 8.98], [8.132, 9.215, 8.607], [0.934, 6.365, 3.643], [6.698, 9.028, 6.521], [0.492, 8.97, 3.919], [8.913, 5.113, 5.002], [4.587, 5.154, 3.811], [8.786, 2.17, 9.136], [6.547, 1.679, 2.044], [8.117, 1.026, 0.027], [5.381, 1.172, 2.439], [2.349, 1.371, 0.005], [3.55, 1.231, 5.504], [1.345, 9.184, 6.209], [8.421, 3.945, 1.591], [3.822, 3.34, 2.576], [3.906, 2.557, 6.105], [9.344, 3.144, 0.691], [7.789, 6.81, 0.074], [4.732, 6.392, 8.411], [1.697, 2.036, 6.72], [8.162, 3.228, 2.892], [4.046, 9.098, 3.442], [6.987, 8.837, 1.179], [4.449, 0.842, 7.869], [4.406, 5.483, 0.011], [6.408, 5.146, 5.431], [4.99, 9.174, 2.468], [7.135, 4.749, 1.359], [2.203, 0.985, 6.064], [7.665, 8.218, 0.063], [3.137, 4.75, 4.366], [1.823, 8.33, 7.336], [1.576, 5.959, 7.548], [2.249, 2.257, 1.088], [1.394, 5.066, 0.35], [7.347, 0.787, 1.235], [5.871, 2.797, 4.115], [3.447, 2.782, 1.325], [8.74, 2.026, 3.384], [0.871, 0.258, 2.684], [6.973, 6.129, 0.935], [0.924, 4.849, 6.996], [6.035, 6.394, 6.283], [3.423, 4.111, 7.722], [1.744, 0.175, 0.215], [1.597, 7.598, 1.462], [3.473, 1.852, 8.493], [6.69, 3.037, 2.844], [1.281, 3.956, 2.55], [6.709, 1.685, 4.877], [8.037, 1.367, 4.349], [4.57, 5.871, 1.464], [5.857, 8.175, 1.776], [4.213, 2.831, 0.086], [0.315, 3.968, 7.882], [4.789, 1.305, 6.431], [8.856, 2.718, 7.749], [2.001, 7.064, 6.819], [4.101, 3.994, 5.545], [1.474, 6.453, 2.287], [5.391, 4.218, 4.776], [4.643, 2.095, 3.366], [0.885, 4.804, 5.529], [1.825, 8.492, 8.708], [4.772, 4.65, 2.405], [6.14, 0.939, 5.887], [4.076, 4.852, 6.746], [7.364, 3.053, 7.543], [1.552, 5.186, 1.723], [1.421, 9.002, 1.575], [0.649, 4.065, 9.208], [0.341, 7.564, 4.311], [9.04, 5.557, 3.585], [9.183, 4.339, 2.831], [0.479, 1.596, 2.675], [3.684, 1.061, 4.016], [6.161, 4.188, 2.117], [1.844, 7.346, 0.092], [4.815, 5.976, 7.071], [0.172, 1.917, 6.678], [8.793, 0.219, 4.848], [1.023, 2.629, 1.763], [2.353, 7.052, 5.396], [2.567, 3.686, 3.444], [9.296, 0.404, 6.317], [1.922, 5.728, 4.741]], "H": [[4.879, 6.202, 3.92], [6.691, 7.725, 4.681], [2.675, 1.248, 3.625], [2.303, 2.825, 4.053], [6.747, 2.204, 7.819], [7.088, 3.905, 8.178], [5.343, 0.796, 8.5], [6.823, 6.399, 7.046], [8.799, 7.327, 4.799], [8.067, 8.821, 4.913], [7.166, 3.301, 6.518], [6.138, 8.892, 7.441], [5.288, 2.644, 0.143], [4.028, 9.227, 7.846], [8.199, 6.163, 3.242], [5.163, 7.345, 8.702], [1.118, 3.783, 5.209], [3.699, 6.444, 1.777], [5.146, 8.155, 5.332], [3.559, 8.195, 3.768], [3.434, 7.197, 5.306], [8.543, 6.296, 8.879], [9.284, 2.465, 5.768], [8.534, 7.933, 6.997]]}}, "run_times": ["melt and quenches on learned NEPs in LAMMPS, and an anneal on PET-MAD-S 1.6, 6 runs (113 to 119 atoms): 3,321 to 5,335 s each on 4 vCPUs (Intel Xeon).", "r²SCAN+rVV10 relaxation in VASP, 5 runs (113 to 119 atoms): 345 to 608 s each on 16 vCPUs (AMD EPYC, Intel Xeon).", "r²SCAN response to a field in VASP, with no result, 3 runs: 49 to 3,457 s each on 16 vCPUs (AMD EPYC).", "r²SCAN+rVV10 elastic constants in VASP, 5 runs (113 to 119 atoms): 579 to 840 s each on 16 vCPUs (AMD EPYC).", "HSE06 levels in VASP, 4 runs (113 to 119 atoms): 47 to 318 s each on 16 vCPUs (AMD EPYC, Intel Xeon).", "r²SCAN optical spectrum in VASP, 4 runs (113 to 119 atoms): 203 to 501 s each on 16 vCPUs (AMD EPYC).", "r²SCAN response to a field in VASP (113 atoms): 1,530 s on 16 vCPUs (AMD EPYC).", "r²SCAN+rVV10 force constants in VASP (113 atoms): 793 s on 16 vCPUs (AMD EPYC)."]}